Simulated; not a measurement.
{"formula": "BaSn3S6", "space_group": "P2_1/m", "property": "spin–orbit splittings at the band edges", "method": {"name": "r²SCAN with spin–orbit coupling", "program": "dft", "known_error": "In our tests on 11 semiconductors with no atom heavier than tellurium, r²SCAN's split-off energies were typically 5% under the measured ones (in Carrier and Wei, arXiv:cond-mat/0403409), while its gaps are usually too narrow, and its spin splittings have had only one test against measurement (Sakano et al., arXiv:1205.3005)."}, "notes": ["The bands, and so the gap, were made self-consistent with spin–orbit coupling, with no atom moved.", "The crystal has an inversion, which with time reversal keeps every level twofold, so no band's spins are split.", "Coordinates of k are in the reciprocal axes of the conventional cell."], "caution": "The crystal's structure or ground state is in some doubt; see the notes after the results.", "values": {"r²SCAN_gap_without_the_coupling_eV": 0.78, "r²SCAN_gap_with_the_coupling_eV": 0.77, "valence_top_at": "near k = (0.5, 0.26, 0)", "conduction_bottom_at": "zone-boundary point k = (0.5, 0, 0)", "valence_spin_splitting_meV": 0, "valence_spin_splitting_coefficient_α_eV_Å": 0, "conduction_spin_splitting_meV": 0, "conduction_spin_splitting_coefficient_α_eV_Å": 0}, "structure": {"cell": {"a": 11.617, "b": 3.894, "c": 11.729, "beta": 112.77}, "sites": [["Ba", "2e", 0.1353, 0.25, 0.3906], ["Sn", "2e", 0.2324, 0.25, 0.7704], ["Sn", "2e", 0.471, 0.25, 0.3415], ["Sn", "2e", 0.8558, 0.25, 0.9909], ["S", "2e", 0.0384, 0.25, 0.8111], ["S", "2e", 0.2573, 0.25, 0.1775], ["S", "2e", 0.4464, 0.25, 0.7447], ["S", "2e", 0.6306, 0.25, 0.5591], ["S", "2e", 0.6751, 0.25, 0.0732], ["S", "2e", 0.8547, 0.25, 0.3921]], "relaxed_in": "r²SCAN+rVV10", "starting_structure": "a calculated one from the Alexandria database"}, "ground_state": {"method": "r²SCAN+rVV10", "program": "dft", "energy_above_hull_meV_per_atom": 64, "magnetic_order": "none"}, "notes_on_the_results": {"notes": ["Without the coupling, neither edge is a threefold level that lies clear of the other bands, so no split-off energy is given.", "The remaining notes are on the crystal's structure and ground state.", "At its size, the gap in r²SCAN+rVV10 is typically 20 to 40% too narrow, by our tests, and can be under half the real one."]}, "run_times": {"this_property": ["r²SCAN single point (20 atoms, 24 k-points): 17 s on 4 vCPUs (AMD EPYC).", "r²SCAN single point (20 atoms, 90 k-points): 14 s on 16 vCPUs (AMD EPYC).", "r²SCAN single point with band energies, 3 runs (20 atoms, 48 k-points): from 11 s (bands at 15 k-points) to 22 s (bands at 100 k-points) on 16 vCPUs (AMD EPYC), summing to 51 s.", "r²SCAN+SOC single point with band energies (20 atoms, 40 k-points, with a search for the band edges over many further k-points): 30 s on 16 vCPUs (AMD EPYC).", "Together these used 26 vCPU-minutes."]}}